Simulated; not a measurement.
{"formula": "Cs3CdBr5", "space_group": "I4/mcm", "property": "lattice thermal conductivity", "of": {"temperature_K": 300}, "method": {"name": "the phonons' Boltzmann equation with three-phonon, four-phonon and isotope scattering, and wave-like tunnelling between branches, on forces from r²SCAN+rVV10", "program": "The DFT code, phono3py 4.13 and FourPhonon 1.3, with our own scripts for the force constants", "known_error": "In our tests near 300 K, some in PBEsol, crystals that were too anharmonic for this method or had imaginary modes came out at 0.3 to 4 times the measured value."}, "notes": ["An element's sites are numbered in the order in which the structure lists them.", "Wavevectors q are in the reciprocal axes of the conventional cell.", "The remaining notes are on the crystal's structure and ground state.", "The gap of a halide in r²SCAN+rVV10 is typically 25 to 35% too narrow, by our tests."], "caution": "Some of these results are doubtful; see the notes after them.", "values": {"conductivity_W_per_m_K": null}, "structure": {"cell": {"a": 9.419, "c": 15.826}, "sites": [["Cs", "4a", 0, 0, 0.25], ["Cs", "8h", 0.1526, 0.6526, 0], ["Cd", "4b", 0, 0.5, 0.25], ["Br", "4c", 0, 0, 0], ["Br", "16l", 0.155, 0.655, 0.3489]], "relaxed_in": "r²SCAN+rVV10", "starting_structure": "a measured one from the Crystallography Open Database"}, "ground_state": {"method": "r²SCAN+rVV10", "program": "dft", "energy_above_hull_meV_per_atom": 12, "magnetic_order": "none"}, "notes_on_the_results": {"notes": ["The conductivity isn't settled, since in displacements as large as thermal motion's at 300 K the cubic forces are 33.4% of the harmonic ones, and we trust force constants of the lattice at rest only up to 30%. The fitted force constants give no imaginary phonon.", "Its phonons' widths are on average 13.5% of their frequencies, where we trust this perturbation theory only up to 8%. Without four-phonon scattering, whose calculated rates are unsure once they are so high, the mean width would be 5.8%. The solution itself came to 0.25 W/(m K), as a mean over directions. That and the figures below may be far off, and count as no values. In our tests, crystals that were too anharmonic mostly came out at 0.4 to 0.9 times their measured conductivities, but CuI at 4 times. The force constants were fitted to the forces in 66 randomly displaced supercells, with Born charges found by perturbation theory with r²SCAN.", "By direction, the solution came to 0.25 W/(m K) in the plane of a and b, and 0.27 along c.", "The heat capacity is 1.05 MJ/(m³ K). In displacements as large as classical thermal motion's, the cubic forces are 33% of the harmonic ones. The strongest bonds set that figure, which says little of a loosely held atom. Over all the modes, most of which carry little heat, the phonons' widths are on average 13.5% of their frequencies, and would be 5.8% without four-phonon scattering. Four-phonon collisions make 28% of the scattering of those that carry the heat.", "Half of the heat is carried by phonons below 20 cm⁻¹, and nine tenths below 69, in a spectrum that reaches 205 and whose widest gap runs from 101 to 173. Half is carried by free paths of over 4.3 nm, in modes that hold 0.85% of the heat capacity. Half is carried by phonons that are faster than 1.3 km/s, and half by those that live longer than 3.0 ps. These medians follow whichever modes still carry the heat, so more scattering can raise them.", "By frequency, in steps of 10 cm⁻¹ from zero, the shares of the heat are 23, 28, 18, 8, 4, 6, 5, 4 and 2%, with 4% above 90. By branch, counted from the lowest at each wavevector, the first 6 carry 22, 26, 15, 4, 2 and 2%, and the other 48 together 29%.", "These are the 8 modes with the largest shares of the heat on this mesh of 490 wavevectors, each with its number of equivalent wavevectors, its frequency, speed and lifetime, and their joint share: branch 1 at q = (1/7, 0, 0), ×4, 7 cm⁻¹, 1.4 km/s, 28 ps, 4.1%; branch 2 at q = (1/7, 0, 0), ×4, 8 cm⁻¹, 1.6 km/s, 20 ps, 4.0%; branch 3 at q = (1/7, 0, 0), ×4, 11 cm⁻¹, 2.1 km/s, 11 ps, 3.9%; branch 2 at q = (1/7, 0, 1/5), ×8, 10 cm⁻¹, 1.4 km/s, 13 ps, 3.6%; branch 3 at q = (1/7, 1/7, 1/5), ×8, 20 cm⁻¹, 2.3 km/s, 3.9 ps, 2.4%; branch 1 at q = (0, 0, 1/5), ×2, 7 cm⁻¹, 1.6 km/s, 29 ps, 2.2%; branch 2 at q = (0, 0, 1/5), ×2, 7 cm⁻¹, 1.6 km/s, 29 ps, 2.2%; branch 3 at q = (1/7, 1/7, 0), ×4, 16 cm⁻¹, 2.1 km/s, 6.6 ps, 2.0%. The modes nearest Γ also stand for the longer waves that the mesh misses, so their shares, and those of the lowest frequencies, depend on the mesh. The four-phonon rates are sampled at random, so the lifetime and share of a mode that is scattered mostly that way can be far off.", "It would be 34% higher without four-phonon scattering, the same with one isotope of each element, and the same by relaxation times. Tunnelling between modes gives 53% of it, or 0.13 W/(m K), which is left out of the shares of the heat above. Our own correction for the longest sound waves, which phono3py's mesh samples poorly, gives 6% of the conductivity. In grains of 100 nm, whose walls scatter every phonon, it is 0.24 W/(m K), or 96% as much. That includes 0.13 W/(m K) of tunnelling, which was calculated again with the walls' scattering added to the modes' widths. Of the heat in those grains, tunnelling aside, half is carried below 20 cm⁻¹ and nine tenths below 71, and the lowest three branches carry 59%. With tunnelling, the conductivity within such a grain is 0.23 W/(m K) along a, 0.23 along b and 0.26 along c. Tunnelling isn't calculated again for the mean values without four-phonon scattering and with one isotope of each element, but is held at 0.13 W/(m K).", "By the fitted force constants, the lowest optical mode at Γ is 22 cm⁻¹, with 40% of its kinetic energy on Br (40% on Br2), 30% on Cs (29% on Cs2) and 29% on Cd; and the lowest mode of the waves that double the cell, at q = (1/2, 1/2, 0), is 14 cm⁻¹, with 55% of its kinetic energy on Br (39% on Br2 and 16% on Br1), 25% on Cs (25% on Cs2) and 21% on Cd. Under 40 cm⁻¹ the fit can be off by tens of cm⁻¹, and can hide a weak instability. A mode can be low because its atoms are heavy, so these shares needn't show which atom is held most loosely.", "At 300 K its phonons are strongly damped. Heat then also shifts their frequencies, which is left out, and can change the value by a third or more.", "A separate calculation of its harmonic spectrum, by frozen waves, found no imaginary mode at its own wavevectors."]}, "run_times": {"this_property": ["Drawing of randomly displaced supercells: 2 s on 4 vCPUs (Intel Xeon).", "r²SCAN+rVV10 single point, 70 runs: from 6 s (54 atoms, 2 k-points) to 96 s (90 atoms, 4 k-points) on 16 vCPUs, summing to 20 min.", "r²SCAN DFPT permittivity and Born charges with their ground state (18 atoms, 16 k-points, further k-points of its own for the field's response): 12 s on 16 vCPUs (AMD EPYC).", "phono3py and FourPhonon, phonon Boltzmann transport with three-phonon scattering and randomly sampled four-phonon processes, after a fit of force constants to given forces (18 atoms, 490 three-phonon q-points): 3.4 min on 16 vCPUs (Intel Xeon).", "Together these used 6.4 vCPU-hours."]}}